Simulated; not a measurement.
{"material": "amorphous Y₀.₆Hf₀.₄O₁.₄₆N₀.₁₆ on monolayer WS₂", "family": "amorphous insulators on monolayer channels", "design": {"channel": "WS2", "host": "Y", "guest": "Hf", "share": 0.4, "nitrogen": 0.1}, "what": "one periodic stack of amorphous Y₀.₆Hf₀.₄O₁.₄₆N₀.₁₆ and monolayer WS₂, with two interfaces", "formula": "Hf17W12Y25H8N7O65S24", "method": "A stack is periodic, with one perfect trigonal prismatic sheet of 12 formula units between the two faces of a film of the insulator. The film was melted and quenched alone by the learned potential PET-MAD, with every mass set to 25 u, and four hydrogens on each face, which extra anions balance (two H₂O in an oxide). Restraints kept it within 21 Å, the anions apart, and each hydrogen on an anion near its face. That potential, with D3's dispersion, laid the sheet on the film and set the stack's height. Then r²SCAN+rVV10 relaxed its atoms for up to about eight steps at Γ, and r²SCAN at one other k-point lined up the sheet and the film's middle by the potentials at their atoms. The insulator's edges are medians over 6 cells of the glass alone, which PET-MAD quenched and r²SCAN relaxed. They are from PBE0 with 1/ε∞ of exact exchange, in one snapshot of PET-MAD's zero-point and 300 K vibrations. The sheet is cut from the 2H crystal, as r²SCAN+rVV10 relaxes that. Its edges are the free sheet's in HSE06, each moved as spin–orbit coupling moves r²SCAN's. The code is our DFT code, but for the crystal, the spin–orbit shifts and the glass's ε∞, which are VASP's.", "check_against_measurements": {"summary": "This method failed its check, against 20 barriers for holes by photoemission on MoS₂ and WS₂ of one or more layers. A change of insulator was 1.31 eV off (root mean square), where 0.5 was allowed and predicting no change gives 1.28. The values were 1.0 eV off, and the worst, one each of TiO₂ and ZnO, 2.5 eV. Three changes of channel on silica were 0.95 eV off, against 0.57. Six conduction edges by internal photoemission were from 0.4 eV too low to 1.4 eV too high. These figures are from before hydrogen was tethered to the anions in the melt. The channel's gap, which the barrier for electrons subtracts, is unchecked, as are the density, the permittivity and the bonds.", "properties": {}}, "caveats": ["The barriers rest on the dipoles of the film's faces, which the potential and the assumed amount of hydrogen set, and the standard errors leave that out. The potential feels no long-range field, and nothing keeps a film unpolarised. So a stack's barriers are for the film's middle, between faces whose own can differ by 2 eV. An insulator that is grown on a sheet may meet it quite differently, and its screening of the sheet's gap isn't included.", "A stack has a gap if r²SCAN gives it over 0.3 eV at its one k-point. The others are averaged in, and the mean is unsound if they are the majority.", "By our own rule, a cell is partly crystallised if its cations' strongest Bragg peak is over half a perfect crystal's. Glassy ones have 0.15 to 0.4 of it, and some lie between.", "The hybrid's gaps of these glasses can miss those of real films by about 2 eV either way. Silica's is 9.9 eV against a measured 8.9 (Afanas'ev and Stesmans, 2000).", "The quick quench leaves defects in some films, such as molecules of water, or silicon with under four anions."], "against_photoemission": "This very pair wasn't compared. In the check's Y₂O₃ on monolayer WS₂, the barrier for holes is 1.40 eV below one group's measured value. Nitrogen moves the valence edge, and this design may miss by another amount.", "this_stack": {"electron_barrier_ev": 2.605, "hole_barrier_ev": 0.457, "r2scan_gap_at_one_k_point_ev": 1.539}, "mean_of_all_stacks": {"electron_barrier_ev": 2.778, "hole_barrier_ev": 0.283, "percent_with_a_gap": 100.0}, "partly_crystallised": false, "strongest_bragg_peak_of_the_cations": 0.398, "closest_pair_across_without_hydrogen": {"atoms": "S–O", "angstrom": 3.19}, "hydrogens_on_no_anion": 0, "oxygens_with_two_or_more_hydrogens": 0, "quench_ps": 14.4, "structure_from_learned_potential": {"lattice_angstrom": [[10.97, 0.0, 0.0], [-5.485, 9.5, 0.0], [0.0, 0.0, 24.486]], "sites_fractional": [["W", 0.1552, 0.673, 0.0649], ["S", 0.8245, 0.3397, 1.0], ["S", 0.8213, 0.3388, 0.128], ["W", 0.322, 0.006, 0.0632], ["S", 0.9875, 0.6733, 0.002], ["S", 0.9876, 0.6722, 0.1281], ["W", 0.1554, 0.1722, 0.0639], ["S", 0.8215, 0.8396, 0.0005], ["S", 0.8211, 0.8385, 0.1282], ["W", 0.3229, 0.5057, 0.0646], ["S", 0.9868, 0.1702, 0.0016], ["S", 0.9889, 0.1718, 0.1286], ["W", 0.4871, 0.8378, 0.0647], ["S", 0.1561, 0.5065, 0.0027], ["S", 0.1555, 0.5059, 0.1286], ["W", 0.4885, 0.3391, 0.063], ["S", 0.1546, 0.0056, 0.9996], ["S", 0.1565, 0.0065, 0.1277], ["W", 0.6547, 0.6718, 0.0639], ["S", 0.3207, 0.3397, 0.9991], ["S", 0.3225, 0.3385, 0.1276], ["W", 0.8213, 0.005, 0.065], ["S", 0.488, 0.6726, 0.0003], ["S", 0.489, 0.6724, 0.1284], ["W", 0.655, 0.1732, 0.0639], ["S", 0.3209, 0.8371, 0.9996], ["S", 0.3216, 0.8404, 0.1279], ["W", 0.8207, 0.5047, 0.0641], ["S", 0.4893, 0.1726, 0.9993], ["S", 0.4881, 0.1728, 0.1271], ["W", 0.9885, 0.8403, 0.0645], ["S", 0.6556, 0.506, 0.9993], ["S", 0.654, 0.5049, 0.1275], ["W", 0.9885, 0.3382, 0.065], ["S", 0.6532, 0.0042, 0.0022], ["S", 0.6547, 0.0065, 0.1282], ["O", 0.0862, 0.6077, 0.8977], ["Y", 0.6317, 0.4383, 0.8214], ["Hf", 0.188, 0.8463, 0.6943], ["Y", 0.915, 0.0689, 0.8256], ["O", 0.1338, 0.0028, 0.4839], ["O", 0.4463, 0.6762, 0.4247], ["O", 0.641, 0.5881, 0.64], ["Hf", 0.2758, 0.0708, 0.8221], ["O", 0.4522, 0.2012, 0.3135], ["O", 0.1415, 0.1413, 0.8352], ["O", 0.5746, 0.8824, 0.5301], ["Y", 0.5921, 0.7179, 0.5836], ["Y", 0.4392, 0.8582, 0.4583], ["O", 0.9936, 0.7525, 0.7432], ["O", 0.4336, 0.6604, 0.2966], ["Hf", 0.6061, 0.7326, 0.8081], ["Y", 0.5612, 0.1135, 0.3575], ["N", 0.0613, 0.4955, 0.5547], ["O", 0.8496, 0.5712, 0.854], ["O", 0.5422, 0.0919, 0.4484], ["Y", 0.8085, 0.603, 0.6918], ["O", 0.5205, 0.5523, 0.8521], ["O", 0.7688, 0.8652, 0.3272], ["N", 0.066, 0.3449, 0.8889], ["O", 0.1335, 0.87, 0.8523], ["Y", 0.1696, 0.1901, 0.7089], ["O", 0.2074, 0.7099, 0.4638], ["Y", 0.7867, 0.7209, 0.4726], ["O", 0.2984, 0.1945, 0.551], ["O", 0.2424, 0.0391, 0.7417], ["Y", 0.2517, 0.1226, 0.354], ["Hf", 0.1837, 0.3821, 0.3386], ["Y", 0.5262, 0.014, 0.5944], ["O", 0.0299, 0.3784, 0.6692], ["O", 0.4017, 0.9751, 0.6719], ["O", 0.5831, 0.5707, 0.5169], ["O", 0.76, 0.1489, 0.6661], ["Hf", 0.8164, 0.008, 0.6829], ["O", 0.253, 0.396, 0.7513], ["O", 0.3587, 0.9541, 0.5307], ["O", 0.2705, 0.5811, 0.8347], ["Y", 0.2875, 0.3943, 0.84], ["N", 0.0878, 0.4735, 0.3798], ["Y", 0.1211, 0.1975, 0.4651], ["Hf", 0.1818, 0.5075, 0.6187], ["O", 0.0973, 0.9278, 0.3], ["O", 0.9842, 0.1343, 0.5368], ["O", 0.8112, 0.8573, 0.5495], ["O", 0.9535, 0.7672, 0.4044], ["O", 0.3808, 0.5458, 0.617], ["Hf", 0.6226, 0.0958, 0.8479], ["N", 0.0637, 0.8357, 0.6322], ["O", 0.6677, 0.3284, 0.3952], ["O", 0.6701, 0.6142, 0.7592], ["O", 0.8389, 0.1763, 0.4484], ["O", 0.5979, 0.1091, 0.7675], ["O", 0.3767, 0.408, 0.3524], ["N", 0.3819, 0.298, 0.671], ["Y", 0.4404, 0.4806, 0.4463], ["Y", 0.4665, 0.5156, 0.6996], ["Y", 0.8788, 0.749, 0.3204], ["O", 0.2929, 0.9742, 0.4087], ["N", 0.1883, 0.6737, 0.6549], ["O", 0.1285, 0.3387, 0.2619], ["O", 0.7204, 0.9104, 0.7533], ["Hf", 0.9209, 0.4196, 0.8608], ["Y", 0.2003, 0.5677, 0.7503], ["O", 0.6629, 0.6021, 0.2694], ["Hf", 0.0381, 0.6711, 0.586], ["O", 0.7577, 0.0413, 0.8923], ["O", 0.5295, 0.8658, 0.8343], ["Y", 0.5032, 0.8927, 0.7306], ["O", 0.8921, 0.4535, 0.4531], ["O", 0.8397, 0.5319, 0.3203], ["Hf", 0.9466, 0.7554, 0.8207], ["O", 0.4549, 0.6788, 0.7471], ["Hf", 0.7126, 0.2682, 0.4733], ["O", 0.7944, 0.9144, 0.4433], ["Hf", 0.3722, 0.1234, 0.4901], ["Hf", 0.7893, 0.021, 0.5095], ["Hf", 0.5701, 0.7437, 0.3573], ["O", 0.7296, 0.1666, 0.5438], ["Y", 0.4981, 0.2019, 0.7042], ["Y", 0.2954, 0.7805, 0.8579], ["Hf", 0.8803, 0.412, 0.3662], ["O", 0.7886, 0.2171, 0.334], ["O", 0.989, 0.4791, 0.7859], ["O", 0.8228, 0.8346, 0.8376], ["Y", 0.4956, 0.365, 0.5878], ["O", 0.6151, 0.8802, 0.6467], ["O", 0.2261, 0.4214, 0.4759], ["O", 0.5929, 0.2411, 0.6214], ["O", 0.4157, 0.0306, 0.8635], ["O", 0.84, 0.2202, 0.8228], ["O", 0.953, 0.1467, 0.7416], ["O", 0.8589, 0.5268, 0.6166], ["O", 0.9844, 0.7376, 0.517], ["O", 0.566, 0.296, 0.5118], ["O", 0.9981, 0.0551, 0.6492], ["O", 0.2777, 0.7972, 0.7661], ["O", 0.3367, 0.2423, 0.4353], ["O", 0.6457, 0.612, 0.3918], ["Hf", 0.1, 0.5035, 0.4659], ["Y", 0.5868, 0.429, 0.3311], ["Y", 0.8423, 0.3235, 0.6067], ["O", 0.4181, 0.2739, 0.8071], ["O", 0.6966, 0.3029, 0.8706], ["Hf", 0.1175, 0.83, 0.45], ["Y", 0.8453, 0.0657, 0.3704], ["O", 0.7107, 0.3922, 0.7328], ["N", 0.0839, 0.1848, 0.372], ["O", 0.5731, 0.9244, 0.3748], ["Y", 0.8466, 0.2863, 0.7398], ["Y", 0.0509, 0.9857, 0.5728], ["H", 0.6673, 0.584, 0.231], ["H", 0.1304, 0.9405, 0.2628], ["H", 0.4739, 0.6306, 0.2681], ["H", 0.1486, 0.3945, 0.2294], ["H", 0.0184, 0.2589, 0.9138], ["H", 0.7147, 0.9586, 0.915], ["H", 0.0452, 0.6508, 0.9199], ["H", 0.1279, 0.4239, 0.9154]]}, "structure_after_r2scan": {"lattice_angstrom": [[10.97, 0.0, 0.0], [-5.485, 9.5, 0.0], [0.0, 0.0, 24.486]], "sites_fractional": [["W", 0.1386, 0.6817, 0.0794], ["S", 0.8063, 0.3481, 0.0148], ["S", 0.8049, 0.3481, 0.1434], ["W", 0.3055, 0.0149, 0.0789], ["S", 0.9721, 0.6821, 0.0152], ["S", 0.9714, 0.6814, 0.1433], ["W", 0.1385, 0.1815, 0.0796], ["S", 0.8049, 0.8485, 0.0151], ["S", 0.8049, 0.8474, 0.1437], ["W", 0.3056, 0.5143, 0.0797], ["S", 0.9709, 0.1802, 0.0159], ["S", 0.9717, 0.1809, 0.144], ["W", 0.4713, 0.8477, 0.0797], ["S", 0.139, 0.5146, 0.0161], ["S", 0.1386, 0.5152, 0.1435], ["W", 0.4716, 0.3476, 0.0787], ["S", 0.1384, 0.0151, 0.0151], ["S", 0.139, 0.0147, 0.1433], ["W", 0.6385, 0.6814, 0.0791], ["S", 0.3044, 0.3479, 0.0149], ["S", 0.3061, 0.3476, 0.1435], ["W", 0.8046, 0.0143, 0.0798], ["S", 0.4714, 0.6813, 0.0152], ["S", 0.4721, 0.6811, 0.1437], ["W", 0.6385, 0.1817, 0.0791], ["S", 0.3052, 0.8475, 0.0149], ["S", 0.3049, 0.8486, 0.1435], ["W", 0.8055, 0.5145, 0.0789], ["S", 0.4721, 0.1813, 0.0146], ["S", 0.4718, 0.1817, 0.1431], ["W", 0.9716, 0.8483, 0.0792], ["S", 0.6388, 0.515, 0.0148], ["S", 0.6383, 0.5139, 0.1427], ["W", 0.9717, 0.3475, 0.0797], ["S", 0.6376, 0.014, 0.0158], ["S", 0.6379, 0.0151, 0.1438], ["O", 0.0884, 0.6084, 0.899], ["Y", 0.6377, 0.4342, 0.8155], ["Hf", 0.1934, 0.8414, 0.6888], ["Y", 0.9217, 0.0733, 0.825], ["O", 0.1576, 0.0076, 0.4803], ["O", 0.4832, 0.6805, 0.4276], ["O", 0.6499, 0.5937, 0.6393], ["Hf", 0.2765, 0.0683, 0.8159], ["O", 0.4433, 0.1837, 0.3076], ["O", 0.1498, 0.1453, 0.8327], ["O", 0.5855, 0.8828, 0.5255], ["Y", 0.5999, 0.7189, 0.58], ["Y", 0.4524, 0.8518, 0.4518], ["O", 0.0054, 0.7485, 0.7379], ["O", 0.4413, 0.7103, 0.2878], ["Hf", 0.6151, 0.7351, 0.8056], ["Y", 0.5618, 0.0938, 0.3493], ["N", 0.0628, 0.4864, 0.5491], ["O", 0.858, 0.5724, 0.8507], ["O", 0.5532, 0.0854, 0.441], ["Y", 0.8204, 0.6043, 0.6871], ["O", 0.5227, 0.5463, 0.8449], ["O", 0.7711, 0.8504, 0.3279], ["N", 0.0649, 0.3431, 0.8908], ["O", 0.1291, 0.8639, 0.8413], ["Y", 0.1725, 0.1857, 0.7021], ["O", 0.2178, 0.7013, 0.4596], ["Y", 0.7963, 0.7172, 0.4674], ["O", 0.3293, 0.2432, 0.5269], ["O", 0.2471, 0.0373, 0.7354], ["Y", 0.2391, 0.0829, 0.3453], ["Hf", 0.1933, 0.3819, 0.3404], ["Y", 0.531, 0.012, 0.5877], ["O", 0.0351, 0.3749, 0.6657], ["O", 0.4076, 0.9713, 0.6662], ["O", 0.5992, 0.5683, 0.5172], ["O", 0.7665, 0.1456, 0.6626], ["Hf", 0.8217, 0.0046, 0.6804], ["O", 0.2574, 0.3933, 0.7445], ["O", 0.3679, 0.9612, 0.5232], ["O", 0.2648, 0.5742, 0.8288], ["Y", 0.2922, 0.3931, 0.8326], ["N", 0.0853, 0.4679, 0.3722], ["Y", 0.1331, 0.1904, 0.4608], ["Hf", 0.1845, 0.4998, 0.6132], ["O", 0.0845, 0.8963, 0.2912], ["O", 0.9979, 0.1326, 0.5328], ["O", 0.8171, 0.855, 0.5465], ["O", 0.9735, 0.7665, 0.4017], ["O", 0.3878, 0.5496, 0.6129], ["Hf", 0.6231, 0.0928, 0.8439], ["N", 0.0628, 0.8247, 0.6281], ["O", 0.6706, 0.3105, 0.3875], ["O", 0.7183, 0.6375, 0.7643], ["O", 0.8526, 0.1745, 0.443], ["O", 0.6006, 0.1052, 0.7632], ["O", 0.4038, 0.4716, 0.3528], ["N", 0.3826, 0.2923, 0.6613], ["Y", 0.4503, 0.4738, 0.4484], ["Y", 0.4652, 0.5083, 0.6919], ["Y", 0.8707, 0.7259, 0.3222], ["O", 0.3023, 0.9616, 0.4019], ["N", 0.1909, 0.667, 0.6488], ["O", 0.1744, 0.3761, 0.2597], ["O", 0.7252, 0.9111, 0.7514], ["Hf", 0.9259, 0.4208, 0.8569], ["Y", 0.2001, 0.5613, 0.7433], ["O", 0.6367, 0.6, 0.2829], ["Hf", 0.0406, 0.6623, 0.5817], ["O", 0.7565, 0.0458, 0.8941], ["O", 0.5327, 0.8636, 0.8324], ["Y", 0.5096, 0.8884, 0.7252], ["O", 0.8946, 0.4498, 0.4442], ["O", 0.8238, 0.5085, 0.3103], ["Hf", 0.9333, 0.7498, 0.8123], ["O", 0.4678, 0.6741, 0.7441], ["Hf", 0.7247, 0.2608, 0.466], ["O", 0.833, 0.9253, 0.4414], ["Hf", 0.3919, 0.1311, 0.478], ["Hf", 0.8031, 0.0209, 0.5055], ["Hf", 0.5647, 0.7152, 0.3494], ["O", 0.7395, 0.1627, 0.5382], ["Y", 0.4984, 0.197, 0.6981], ["Y", 0.291, 0.7762, 0.8494], ["Hf", 0.8761, 0.3975, 0.3568], ["O", 0.7914, 0.2016, 0.3262], ["O", 0.992, 0.4753, 0.7814], ["O", 0.8276, 0.8441, 0.8394], ["Y", 0.5154, 0.3701, 0.5796], ["O", 0.6223, 0.8782, 0.6437], ["O", 0.2278, 0.4155, 0.4604], ["O", 0.5997, 0.2359, 0.6157], ["O", 0.4156, 0.0286, 0.8585], ["O", 0.8422, 0.2192, 0.8198], ["O", 0.9589, 0.1432, 0.739], ["O", 0.8591, 0.5198, 0.6115], ["O", 0.9949, 0.7422, 0.5144], ["O", 0.5852, 0.2949, 0.5053], ["O", 0.9987, 0.0437, 0.6449], ["O", 0.2853, 0.7919, 0.7593], ["O", 0.368, 0.2444, 0.4155], ["O", 0.6669, 0.5987, 0.3928], ["Hf", 0.0993, 0.4956, 0.4585], ["Y", 0.5725, 0.4072, 0.3347], ["Y", 0.8439, 0.3164, 0.602], ["O", 0.4232, 0.2712, 0.7979], ["O", 0.7015, 0.3031, 0.8674], ["Hf", 0.1342, 0.828, 0.449], ["Y", 0.8519, 0.0537, 0.3657], ["O", 0.7109, 0.3901, 0.7284], ["N", 0.0977, 0.1766, 0.3654], ["O", 0.5788, 0.9092, 0.3699], ["Y", 0.8467, 0.2814, 0.736], ["Y", 0.0427, 0.9664, 0.5678], ["H", 0.6235, 0.6169, 0.2454], ["H", 0.121, 0.8862, 0.2569], ["H", 0.4068, 0.632, 0.2629], ["H", 0.14, 0.4269, 0.2386], ["H", 0.0145, 0.2597, 0.9169], ["H", 0.7106, 0.9552, 0.9116], ["H", 0.0421, 0.6595, 0.9103], ["H", 0.132, 0.4239, 0.9156]]}, "definitions": "The barrier for holes is the channel's valence edge less the insulator's, and that for electrons is the insulator's conduction edge less the channel's. By our own rule, the glass's valence edge passes over one filled level for every 20 anions, which in oxides usually puts it 0.2 to 0.7 eV under the highest, and with nitrogen can put it further. Its conduction edge passes over up to as many empty levels that are spread over fewer than ten atoms.", "run_times": ["r²SCAN and HSE06 on the channel in our DFT code, 2 runs (3 to 12 atoms): 22 to 28 s each on 16 vCPUs (AMD EPYC, Intel Xeon).", "melt, quench and vibrations of the glass with PET-MAD, 6 runs (97 atoms): 1,439 to 2,413 s each on 4 vCPUs (AMD EPYC).", "r²SCAN relaxation of the glass in our DFT code, 6 runs (97 atoms): 101 to 722 s each on 16 vCPUs (AMD EPYC, Intel Xeon).", "levels of the glass in our DFT code, once with HSE06 and twice with dielectric-dependent PBE0, 6 runs (97 atoms): 387 to 1,169 s each on 16 vCPUs (AMD EPYC, Intel Xeon).", "melt and quench of the film with PET-MAD, 16 runs (122 atoms): 1,320 to 3,031 s each on 4 vCPUs (AMD EPYC).", "relaxation of the sheet on the film with PET-MAD and D3, 16 runs (158 atoms): 363 to 605 s each on 4 vCPUs (AMD EPYC).", "r²SCAN+rVV10 relaxation of the stack in our DFT code, 15 runs (158 atoms): 81 to 156 s each on 16 vCPUs (AMD EPYC, Intel Xeon).", "r²SCAN+rVV10 relaxation of the stack in our DFT code, with no result as it stopped with an error, 2 runs: 309 to 461 s each on 16 vCPUs (AMD EPYC)."]}